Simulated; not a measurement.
{"formula": "HfTe3", "space_group": "P2_1/m", "property": "surface energy and work function", "of": {"face": "(1 0 0)", "termination": "Te, with Te at 0.84 Å and Hf at 1.15 Å beneath it as cut"}, "method": {"name": "r²SCAN+rVV10 on a slab", "program": "dft", "known_error": "In our r²SCAN tests, work functions were 0.2 eV too low on average and up to 0.7 (37 faces of 16 crystals), and five elements' mean surface energies within 21% of measurement; compounds' are untested."}, "notes": ["The surface stress is rough: in our test on one face of a metal, it went from 0.8 to 1.9 N/m with the mesh and the thickness.", "Layers, chains or molecules can stay where the learned potential left them, with forces under the limit, so the outer atoms' moves are unsure.", "The cut breaks 5.0 Hf–Te (3.16 Å) and 5.0 Te–Te (3.06 Å) bonds per nm², for the two new faces together.", "The slab is bare and stoichiometric. A learned potential (PET-OMat) chose its cut and starting positions, from which r²SCAN+rVV10 relaxed it. A reconstruction may have been missed, and no other thickness was tried.", "The values leave out spin–orbit coupling."], "structure": {"cell": {"a": 5.891, "b": 3.918, "c": 10.19, "beta": 98.04}, "sites": [["Hf", "2e", 0.2102, 0.25, 0.3334], ["Te", "2e", 0.0718, 0.25, 0.8291], ["Te", "2e", 0.5926, 0.25, 0.8346], ["Te", "2e", 0.7367, 0.25, 0.4487]], "relaxed_in": "r²SCAN+rVV10", "starting_structure": "a calculated one from the Materials Project", "slab": {"atoms": 24, "thickness_A": 17.5, "surface_cell": {"a": 3.92, "b": 10.19, "gamma": 90.0}}}, "values": {"surface_energy_J_per_m2": 0.33, "work_function_eV": 4.66, "tensile_surface_stress_averaged_over_directions_N_per_m": -0.1, "outer_atoms_move_out_from_slab_middle_A": {"Te": 0.18}}, "ground_state": {"method": "r²SCAN+rVV10", "program": "dft", "energy_above_hull_meV_per_atom": 13, "magnetic_order": "none"}, "notes_on_the_results": {"notes": ["Another cut of this face gives 0.36 J/m²."]}, "run_times": {"this_property": ["The learned potential PET-OMat, first guess at the structure, which DFT may not use (8 atoms): 9 s on 4 vCPUs (AMD EPYC).", "The learned potential PET-OMat, screening and relaxations of candidate slabs, 3 runs (at most 112 atoms): from 30 s (1 face) to 2.1 min (14 faces) on 16 vCPUs, summing to 3.1 min.", "r²SCAN+rVV10 relaxation in a fixed cell, 4 runs (cell with vacuum): from 67 s (16 atoms, 70 k-points, 4 steps) to 8.3 min (24 atoms, 40 k-points, 7 steps) on 16 vCPUs, summing to 22 min.", "r²SCAN+rVV10 single point, 7 runs: from 25 s (8 atoms, 1,008 k-points) to 80 s (24 atoms, 84 k-points, cell with vacuum) on 16 vCPUs (AMD EPYC), summing to 5.7 min.", "Together these used 8.3 vCPU-hours.", "These runs were for 4 cuts of its faces together."]}}